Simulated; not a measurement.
{"formula": "C4H8CoO7", "space_group": "P-1", "property": "electric field gradients and quadrupole couplings", "method": {"name": "r²SCAN+U+rVV10 (U = 2.3 eV on Co)", "program": "dft", "known_error": "In our tests on 74 crystals, none a known magnet or with a U, 83 quadrupole couplings lay typically 10% from the measured ones, but small ones can be far off, and in four salts with nearly degenerate d orbitals Fe's Mössbauer splittings were mostly 1.6 to 3 times too large."}, "notes": ["The gradients are for atoms at rest. Vzz is the tensor's principal value of largest size. A coupling is the size of eQVzz/h, for the isotope's tabulated quadrupole moment Q (Stone, IAEA, INDC(NDS)-0833, 2021). A site's number counts its element's sites in the structure's order.", "The gradients are those of the magnetic state, whose order, uneven filling of the orbitals or slight distortion can give a site a gradient or an asymmetry that the structure's symmetry forbids. Where it makes a site's atoms differ, the largest is given. An NQR line leaves out the hyperfine field of that order, which would split it.", "Our tests had no ²H. Where water or a CH₃, NH₃ or NH₄ group turns, a measured coupling is an average, and can be far smaller.", "The remaining notes are on the crystal's structure and ground state.", "In our tests on oxides, the gap in r²SCAN with a U missed measured ones by 0.5 eV on average, and was about as often too wide as too narrow.", "r²SCAN+U+rVV10 can choose the wrong magnetic order, or give one to a crystal that really has none."], "caution": "Some of these results are doubtful; see the notes after them.", "structure": {"cell": {"a": 6.704, "b": 7.544, "c": 7.995, "alpha": 102.55, "beta": 111.5, "gamma": 91.69}, "sites": [["Co", "1a", 0, 0, 0], ["Co", "1e", 0.5, 0.5, 0], ["H", "2i", 0.0164, 0.4145, 0.2456], ["H", "2i", 0.2763, 0.8305, 0.828], ["H", "2i", 0.2579, 0.2238, 0.33], ["H", "2i", 0.2816, 0.7769, 0.5027], ["H", "2i", 0.3122, 0.0413, 0.8519], ["H", "2i", 0.2952, 0.2592, 0.1572], ["H", "2i", 0.3654, 0.7919, 0.1674], ["H", "2i", 0.41, 0.2599, 0.7103], ["C", "2i", 0.013, 0.3381, 0.8559], ["C", "2i", 0.0808, 0.5574, 0.2855], ["C", "2i", 0.2242, 0.6318, 0.4565], ["C", "2i", 0.2995, 0.5203, 0.595], ["O", "2i", 0.0989, 0.8004, 0.1461], ["O", "2i", 0.2011, 0.3952, 0.9767], ["O", "2i", 0.2116, 0.9434, 0.8491], ["O", "2i", 0.2593, 0.1621, 0.2082], ["O", "2i", 0.2897, 0.3496, 0.5402], ["O", "2i", 0.3686, 0.6056, 0.7652], ["O", "2i", 0.4926, 0.2359, 0.8339]], "relaxed_in": "r²SCAN+U+rVV10 (U = 2.3 eV on Co)", "starting_structure": "a measured one from the Crystallography Open Database"}, "values": {"sites": {"Co1": {"Vzz_1e21_V_per_m2": 9.74, "asymmetry": 0.77, "Vzz_axis": "at 58° to its shortest bond (to O)", "isotope": "59Co", "quadrupole_coupling_size_MHz": 98.9, "highest_NQR_line_MHz": 19.8}, "Co2": {"Vzz_1e21_V_per_m2": 10.2, "asymmetry": 0.54, "Vzz_axis": "at 43° to its shortest bond (to O)", "isotope": "59Co", "quadrupole_coupling_size_MHz": 104, "highest_NQR_line_MHz": 21.5}, "H1": {"Vzz_1e21_V_per_m2": 2.84, "asymmetry": 0.04, "isotope": "2H", "quadrupole_coupling_size_MHz": 0.197, "highest_NQR_line_MHz": 0.15}, "H2": {"Vzz_1e21_V_per_m2": 3.52, "asymmetry": 0.14, "isotope": "2H", "quadrupole_coupling_size_MHz": 0.243, "highest_NQR_line_MHz": 0.191}, "H3": {"Vzz_1e21_V_per_m2": 3.11, "asymmetry": 0.12, "isotope": "2H", "quadrupole_coupling_size_MHz": 0.215, "highest_NQR_line_MHz": 0.167}, "H4": {"Vzz_1e21_V_per_m2": 2.83, "asymmetry": 0.05, "isotope": "2H", "quadrupole_coupling_size_MHz": 0.196, "highest_NQR_line_MHz": 0.149}, "H5": {"Vzz_1e21_V_per_m2": 3.62, "asymmetry": 0.14, "isotope": "2H", "quadrupole_coupling_size_MHz": 0.25, "highest_NQR_line_MHz": 0.196}, "H6": {"Vzz_1e21_V_per_m2": 3.67, "asymmetry": 0.14, "isotope": "2H", "quadrupole_coupling_size_MHz": 0.254, "highest_NQR_line_MHz": 0.199}, "H7": {"Vzz_1e21_V_per_m2": 3.31, "asymmetry": 0.1, "isotope": "2H", "quadrupole_coupling_size_MHz": 0.229, "highest_NQR_line_MHz": 0.177}, "H8": {"Vzz_1e21_V_per_m2": 2.67, "asymmetry": 0.11, "isotope": "2H", "quadrupole_coupling_size_MHz": 0.184, "highest_NQR_line_MHz": 0.144}, "C1": {"Vzz_1e21_V_per_m2": 3.65, "asymmetry": 0.45}, "C2": {"Vzz_1e21_V_per_m2": 3.3, "asymmetry": 0.48}, "C3": {"Vzz_1e21_V_per_m2": 3.07, "asymmetry": 0.52}, "C4": {"Vzz_1e21_V_per_m2": 3.68, "asymmetry": 0.43}, "O1": {"Vzz_1e21_V_per_m2": -11.4, "asymmetry": 0.79, "isotope": "17O", "quadrupole_coupling_size_MHz": 7.08, "highest_NQR_line_MHz": 1.94}, "O2": {"Vzz_1e21_V_per_m2": -12.6, "asymmetry": 0.73, "isotope": "17O", "quadrupole_coupling_size_MHz": 7.8, "highest_NQR_line_MHz": 2.16}, "O3": {"Vzz_1e21_V_per_m2": -15.1, "asymmetry": 0.63, "isotope": "17O", "quadrupole_coupling_size_MHz": 9.35, "highest_NQR_line_MHz": 2.63}, "O4": {"Vzz_1e21_V_per_m2": -12.4, "asymmetry": 0.76, "isotope": "17O", "quadrupole_coupling_size_MHz": 7.7, "highest_NQR_line_MHz": 2.12}, "O5": {"Vzz_1e21_V_per_m2": -11.6, "asymmetry": 0.71, "isotope": "17O", "quadrupole_coupling_size_MHz": 7.17, "highest_NQR_line_MHz": 1.99}, "O6": {"Vzz_1e21_V_per_m2": -11.2, "asymmetry": 0.87, "isotope": "17O", "quadrupole_coupling_size_MHz": 6.91, "highest_NQR_line_MHz": 1.87}, "O7": {"Vzz_1e21_V_per_m2": -9.9, "asymmetry": 0.97, "isotope": "17O", "quadrupole_coupling_size_MHz": 6.13, "highest_NQR_line_MHz": 1.63}}}, "ground_state": {"method": "r²SCAN+U+rVV10", "program": "dft", "energy_above_hull_meV_per_atom": 110, "magnetic_order": "ferromagnetic", "kind_of_order_is_decided_in_this_method": false}, "notes_on_the_results": {"notes": ["By Löwdin's projections, Co1's d orbitals hold 7.20 electrons, and dxy + dx²−y² − (dxz + dyz)/2 − dz² is +0.35, with z along the axis of Vzz; Co2's d orbitals hold 7.21 electrons, and dxy + dx²−y² − (dxz + dyz)/2 − dz² is +0.42, with z along the axis of Vzz. These counts move charge from anions to cations, so they compare only between sites with like neighbours, and to about 0.03 electron. A positive imbalance makes Vzz more positive, but uneven p orbitals, which aren't counted, often outweigh it.", "Where the asymmetry is near 1, Vzz's sign and axis say little.", "The remaining notes are on the crystal's structure and ground state.", "The magnetic order is undecided, since the lowest states are too close to rank with confidence.", "The electrons with a U may settle in several states, and this is the lowest that a search found in this cell."]}, "run_times": {"this_property": ["r²SCAN+U+rVV10 single point with electric field gradients (40 atoms, 120 k-points, spin-polarised): 77 s on 16 vCPUs (AMD EPYC).", "r²SCAN+U+rVV10 single point (40 atoms, 120 k-points, spin-polarised): 92 s on 16 vCPUs (AMD EPYC).", "Together these used 45 vCPU-minutes."]}}